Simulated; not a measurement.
{"formula": "La3BeAlS7", "space_group": "P6_3", "property": "point defect", "of": {"defect": "Al vacancy"}, "method": {"name": "HSE06 supercell at one k-point, with the atoms held where r²SCAN left them after a search in PBEsol, and corrected for its size", "program": "VASP 6.6.1, with our DFT code for the band gap and the permittivities, and pydefect 0.10.1 for the correction"}, "notes": ["Charges from +1 to −3 were calculated, in a supercell of 48 atoms whose images lie 10.2 Å apart. There, at one mean-value k-point, away from Γ, VASP relaxed 26 defect structures with PBEsol, and then, with r²SCAN, the best at each charge that the defect held. A relaxation stops, often at its first step in the second functional, once it is predicted to gain under 4 meV more in the first or 8 meV in the second, and that gain is counted. One that runs out of steps may have up to 50 meV left. The size correction (after Kumagai and Oba) uses a static permittivity of 16.6 to 19.7 by axis.", "At a charge of −1 or above, the vacancy's holes can bond the anions around it in many ways. So further starting structures brought those anions together, or moved one towards the empty site. The most promising new structures, if any, were also relaxed in r²SCAN, and count where it finds them clearly lower. A still lower one isn't ruled out. Much of the conduction-band bottom lies on La, whose 4f levels r²SCAN misplaces, so the defect's levels are less sure than usual.", "The remaining notes are on the crystal's structure and ground state.", "The gap in r²SCAN is typically 20 to 30% too narrow, by our tests."], "caution": "Some of these results are doubtful; see the notes after them.", "structure": {"cell": {"a": 10.198, "c": 5.989}, "sites": [["La", "6c", 0.1411, 0.3916, 0], ["Be", "2b", "1/3", "2/3", 0.4126], ["Al", "2a", 0, 0, 0.2956], ["S", "2b", "1/3", "2/3", 0.7633], ["S", "6c", 0.0785, 0.2153, 0.5527], ["S", "6c", 0.1125, 0.5925, 0.2845]], "relaxed_in": "r²SCAN", "starting_structure": "a calculated one from the Materials Project"}, "values": {"host_band_gap_eV": 3.01, "stable_charges": null, "transition_levels": [{"charges": "0/-1", "above_valence_band_eV": null, "below_conduction_band_eV": null}, {"charges": "-1/-3", "above_valence_band_eV": null, "below_conduction_band_eV": null}]}, "ground_state": {"method": "r²SCAN", "program": "our DFT code", "energy_above_hull_meV_per_atom": 66, "magnetic_order": "none"}, "notes_on_the_results": {"notes": ["VASP then ran HSE06 on three of the defect's structures and on the perfect cell, with the atoms held. Those are the states that were stable in r²SCAN or might become so, and the hybrid hasn't tested any other charge. The valence-band top is the perfect cell's highest level, moved by r²SCAN's step from its k-point to the true top, and the gap of 3.0 eV is HSE06's by our DFT code.", "As the Fermi level rises through the gap, the defect's charge seems to go from 0 to −1, then −3. (0/−1) isn't settled: at a charge of 0, its hole might trap itself in so polar a crystal, and no distortion that would trap it was calculated. (−1/−3) isn't settled: at a charge of −2, no state was found that holds its hole, but with a calculated band mass of 0.81 free-electron masses that would be bound too tightly for a hydrogen-like model. Whatever that state's energy, the charges −1 and −3 cross 0.69 eV above the valence-band top and 2.31 eV below the conduction-band bottom. The charge of −1 may not be stable at all, since the state at a charge of −2 may lie lower. It isn't known whether the defect can turn positive.", "Counting from the valence-band top, the study from r²SCAN's energies, in the same gap, has (0/−1) not settled; (−1/−3) at 0.59 eV.", "At a charge of −3, its 6 nearest S (at first 2.41 to 2.46 Å away) move about 0.2 Å outwards. At a charge of −1, its 6 nearest S (at first 2.41 to 2.46 Å away) move by up to 0.4 Å outwards and 0.5 Å inwards, and two S have formed a bond of 2.11 Å.", "In HSE06 some of the charge is in a band at a charge of −2, so that state is left out.", "These further numbers aren't settled. A state at a charge of −2 isn't counted, since some of the charge is in a band. If it is counted, then by HSE06's own states, at −1, −2 and −3, the metastable (−2/−3) lies 0.28 eV above the valence-band top. The energy of so spread a hole depends on the cell. At its one k-point, the perfect crystal's highest filled level lies 0.16 eV below the valence-band top, and the hole gains up to 0.12 eV by exchange with itself.", "The study in r²SCAN has these doubts, which the hybrid hasn't tested. With the Fermi level at the valence-band top, Be on Al's site and a distant vacancy of Be together cost 1.5 eV less, so there this vacancy may turn into such a pair.", "HSE06 often makes so wide a gap too narrow, by a few tenths of an eV or, in the widest, by over 2 eV, so levels may lie further from one edge or both than is given, and one just inside the true gap may be missed.", "The remaining notes are on the crystal's structure and ground state.", "The crystal lies 66 meV per atom above another structure of this formula, one from the Materials Project in space group P6_3 too but with its atoms arranged differently."], "on_the_method": {"known_error": "This sort of defect wasn't checked systematically, but donors' levels deeper than 0.1 eV were 0.3 eV from measured ones on average, and anion vacancies' 0.5 eV."}}, "run_times": {"this_property": ["Our DFT code, r²SCAN single point (24 atoms, 36 k-points): 31 s on 4 vCPUs (Intel Xeon).", "Our DFT code, HSE06 single point with band energies (24 atoms, 36 k-points, bands at 2 k-points): 1.7 min on 32 vCPUs (AMD EPYC).", "Our DFT code, r²SCAN single point with band energies (24 atoms, 45 k-points, bands at 4 k-points): 39 s on 4 vCPUs (Intel Xeon).", "Our DFT code, r²SCAN DFPT Γ-point phonons, permittivity and Born charges with their ground state (24 atoms, 45 k-points, further k-points of its own for the field's response): 2.8 min on 16 vCPUs (Intel Xeon).", "pydefect, finite-size charge corrections, 39 runs: 1 to 3 s each on 4 vCPUs, summing to 82 s.", "Its runs, timed or not, include those on the perfect crystal, and the semilocal search for the defect's structures."]}}